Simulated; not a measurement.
{"formula": "SrLa3MgAlO8", "space_group": "Amm2", "property": "large polarons", "method": {"name": "r²SCAN, by Fröhlich's model and Feynman's solution of it, from the band masses, the Born charges and the vibrations at Γ", "program": "dft", "known_error": "In our tests on six simple semiconductors and halides, the electrons' coupling lay within 20% of the value that follows from measurements in five (listed by Devreese, arXiv:cond-mat/0004497) and was half of it in CuCl (whose measured phonon we took from memory), and holes, edges of d or f bands and compounds of Pb, Bi or Po weren't tested."}, "notes": ["Masses are in electron masses, at the polar phonons' energy from each band edge, and α is the Fröhlich coupling. The model leaves out short-range forces, which can trap a carrier whatever its α.", "Here k is in the reciprocal vectors of the cell that is given.", "The remaining notes are on the crystal's structure and ground state.", "The gap in r²SCAN is typically 20 to 30% too narrow, by our tests."], "structure": {"cell": {"a": 5.396, "b": 5.415, "c": 12.601}, "sites": [["Sr", "2a", 0, 0, 0], ["La", "2a", 0, 0, 0.2799], ["La", "2b", 0.5, 0, 0.5041], ["La", "2b", 0.5, 0, 0.7825], ["Mg", "2b", 0.5, 0, 0.1374], ["Al", "2a", 0, 0, 0.6434], ["O", "2a", 0, 0, 0.4734], ["O", "2a", 0, 0, 0.8037], ["O", "2b", 0.5, 0, 0.3171], ["O", "2b", 0.5, 0, 0.968], ["O", "8f", 0.2435, 0.2397, 0.6443]], "relaxed_in": "r²SCAN", "starting_structure": "a calculated one from the Materials Project"}, "values": {"electron_frohlich_coupling": 2.5, "electron_polaron_binding_meV": 152, "electron_polaron_mass_m_e": 1.0, "hole_frohlich_coupling": 4.92, "hole_polaron_binding_meV": 303, "hole_polaron_mass_m_e": null, "mean_longitudinal_polar_phonon_meV": 58}, "ground_state": {"method": "r²SCAN", "program": "dft", "energy_above_hull_meV_per_atom": 5, "magnetic_order": "none"}, "notes_on_the_results": {"notes": ["ε∞ is 4.25 and ε₀ is 33.8, and 1/ε∞ − 1/ε₀, as a mean over directions, is 0.206. The longitudinal polar modes that screen most lie between 38 and 92 meV.", "Electrons, at the zone-boundary point k = (0, 0, 1): the conductivity mass is 0.60, and α uses ⟨√m⟩² = 0.61. Summed over the polar modes, α is 2.50, and with a mean phonon of 59 meV the length √(ħ/2mω) is 10.3 Å. The polaron is bound by 152 meV, and its mass is 1.0.", "Holes, at a point near k = (0.22, 0.17, 0): the conductivity mass is 1.8, and α uses ⟨√m⟩² = 2.2. Summed over the polar modes, α is 4.92, and with a mean phonon of 57 meV the length √(ħ/2mω) is 5.4 Å. The polaron is bound by 303 meV, and its mass is 12. With the band's anisotropy, the coupling is taken to add to the polaron's mass as α = 5.94 would in a round band. By direction and band, the masses run from about 0.92 to 6.4 or more, so one mass stands for them only roughly. The polaron's mass counts as no value, since at so strong a coupling it rises steeply with any error in α, and the carrier may trap itself. Another valley at the zone-boundary point k = (0, 0, 1), 0.09 eV further from the gap, is left out."]}, "run_times": {"this_property": ["r²SCAN DFPT Γ-point phonons, permittivity and Born charges with their ground state (14 atoms, 75 k-points, further k-points of its own for the field's response): 3.6 min on 4 vCPUs (AMD EPYC 7R32).", "r²SCAN DFPT Γ-point phonons with their ground state (14 atoms, 200 k-points): 1.7 min on 4 vCPUs (AMD EPYC 9R45).", "r²SCAN single point with band energies, 4 runs (14 atoms, 75 k-points): from 20 s (bands at 1 k-point) to 38 s (bands at 56 k-points) on 4 vCPUs (Intel Xeon), summing to 1.7 min.", "r²SCAN single point with band energies (14 atoms, 75 k-points, bands at 197 k-points): 18 s on 16 vCPUs (AMD EPYC).", "Together these used 33 vCPU-minutes."]}}